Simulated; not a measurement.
{"formula": "Na3PaNp2Te6", "space_group": "C2/m", "property": "plasma frequency and Fermi velocity", "method": {"name": "r²SCAN+rVV10", "program": "The DFT code and BoltzTraP2 26.3.1", "known_error": "In our tests on 28 metals, its plasma frequencies missed the measured ones by 13% in the median and were mostly too high, most of all in the magnets Fe and FeSn, at 1.7 and 2.6 times the measured."}, "notes": ["BoltzTraP2 interpolated the bands from 1233 irreducible k-points. The sums over the Fermi surface are at 300 K, without spin–orbit coupling. The plasma frequency is Drude's, unscreened. All electrons are taken to have one mean free path λ, which isn't calculated. Correlations that make electrons heavier are left out.", "In reality an actinide's 5f bands are much changed by spin–orbit coupling and by correlation, which are left out, so these figures are only a rough guide wherever those bands reach the Fermi level.", "These are the figures of the magnetic order that is given, and can change much with that order.", "The remaining notes are on the crystal's structure and ground state.", "Few compounds of Pa have been made, so a missing competing phase is likelier than usual.", "A partly filled 5f shell has several states in r²SCAN, and a calculation can end in one that is up to 0.1 eV per atom above the lowest, with another gap and another ranking of the magnetic orders. In our tests, r²SCAN's volumes for metals with moments on uranium, plutonium or americium ran from 6% too small to 15% too large.", "The ground state's moments on protactinium and neptunium are the spins alone, without the orbital moments that spin–orbit coupling brings. The real moments on protactinium and neptunium, and their order, may be quite different, and in many such metals they vanish.", "DFT can miss strong correlation in the 5f bands of protactinium and neptunium, so the real states at the Fermi level may be quite different.", "r²SCAN+rVV10 can give a metal moments that are too large, or that the real one lacks, and can choose the wrong order."], "values": {"plasma_frequency_eV": 0.83, "rms_fermi_velocity_1e5_m_per_s": 1.3, "resistivity_times_mean_free_path_1e-16_ohm_m2": 114, "lowest_plasma_frequency_eV": 0.67, "highest_plasma_frequency_eV": 1.03, "resistivity_times_mean_free_path_along_best_axis_1e-16_ohm_m2": 78.7, "resistivity_times_mean_free_path_along_worst_axis_1e-16_ohm_m2": 165, "spin_polarisation_of_current_percent": 100}, "structure": {"cell": {"a": 7.765, "b": 13.39, "c": 7.892, "beta": 108.93}, "sites": [["Na", "2a", 0, 0, 0], ["Na", "4g", 0, 0.3328, 0], ["Pa", "2d", 0, 0.5, 0.5], ["Np", "4h", 0, 0.168, 0.5], ["Te", "4i", 0.2503, 0, 0.7422], ["Te", "8j", 0.247, 0.3351, 0.7435]], "relaxed_in": "r²SCAN+rVV10", "starting_structure": "a calculated one from the Alexandria database"}, "ground_state": {"method": "r²SCAN+rVV10", "program": "dft", "energy_above_hull_meV_per_atom": 10, "magnetic_order": "ferromagnetic"}, "notes_on_the_results": {"notes": ["The plasma frequency is 1.03 eV at 5° from the normal to the bc plane, 0.73 along b and 0.67 at 5° from c, with a root mean square of 0.83.", "The resistivity times λ is 78.7 × 10⁻¹⁶ Ω m² at 4° from the normal to the bc plane, 132 along b and 165 at 4° from c, with a harmonic mean of 114.", "The mean plasma frequency is 0.83 eV for the majority spin and 0.01 eV for the minority spin, which add in squares. In these sums the two spins have 0.50 and 0.00 states per eV and atom. With one relaxation time, the current's spin polarisation is 100%, in favour of the majority spin."]}, "run_times": {"this_property": ["r²SCAN+rVV10 single point with band energies, 9 runs (12 atoms, 288 k-points, spin-polarised): from 7.2 min (bands at 165 k-points) to 15 min (bands at 411 k-points) on 16 vCPUs (Intel Xeon), summing to 94 min.", "BoltzTraP2, band interpolation and Boltzmann transport, 4 runs (12 atoms, 10 bands): from 3 s (64 irreducible k-points) to 8 s (1,233 irreducible k-points) on 4 vCPUs (Intel Xeon), summing to 19 s.", "Together these used 25 vCPU-hours."]}}